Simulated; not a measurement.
{"formula": "Ca3Fe3N5", "space_group": "P-1", "property": "refractive index and optical absorption", "method": {"name": "r²SCAN by independent particles, moved to HSE06's gap, without excitons, local fields, phonons or spin–orbit coupling", "program": "dft", "known_error": "We have no test on magnets, and in our tests on 54 other crystals with direct gaps over 1.2 eV, it missed the refractive index measured below the gap by 3% on average."}, "notes": ["HSE06 can open a false gap in a magnetic chalcogenide, pnictide or intermetallic compound of V, Cr, Fe, Co or Ni that is really a metal, or make a real gap far too wide: in one of our tests three times the measured one.", "The onsets share the error of HSE06's gap. In our tests on 44 magnetic insulators of 3d metals, HSE06 missed the measured gap, mostly an edge of absorption, by 0.7 eV on average, and was usually too wide.", "The remaining notes are on the crystal's structure and ground state.", "r²SCAN can choose the wrong magnetic order, or give one to a crystal that really has none."], "caution": "Some of these results are doubtful; see the notes after them.", "values": {"refractive_index_at_long_wavelengths": 2.82, "electronic_permittivity": 7.95, "refractive_index_at_589_nm": 3.4, "refractive_index_at_589_nm_by_polarisation": {"at 41° from b": 3.21, "at 49° from b": 3.32, "at 30° from c": 3.66}, "birefringence_at_long_wavelengths": 0.268, "birefringence_at_589_nm": 0.457, "abbe_number": null, "onset_of_direct_absorption_at_1_per_μm_eV": 2.16, "onset_above_band_gap_eV": 0.02, "onset_of_direct_absorption_at_10_per_μm_eV": 2.46, "direct_absorption_at_589_nm_per_μm": 0, "efficiency_of_an_ideal_solar_cell_0.5_μm_thick_by_direct_absorption_percent": 19.1}, "structure": {"cell": {"a": 5.647, "b": 6.917, "c": 8.356, "alpha": 107.87, "beta": 106.69, "gamma": 94.9}, "sites": [["Ca", "2i", 0.1556, 0.1637, 0.1985], ["Ca", "2i", 0.1719, 0.372, 0.8873], ["Ca", "2i", 0.3051, 0.9173, 0.6029], ["Fe", "2i", 0.1972, 0.4478, 0.5696], ["Fe", "2i", 0.3874, 0.6289, 0.291], ["Fe", "2i", 0.4073, 0.825, 0.975], ["N", "2i", 0.1099, 0.5681, 0.3793], ["N", "2i", 0.245, 0.7331, 0.1099], ["N", "2i", 0.2525, 0.027, 0.8899], ["N", "2i", 0.327, 0.1994, 0.5066], ["N", "2i", 0.4747, 0.6038, 0.7936]], "relaxed_in": "r²SCAN", "starting_structure": "a calculated one from the Materials Project"}, "ground_state": {"method": "r²SCAN", "program": "dft", "energy_above_hull_meV_per_atom": 0, "magnetic_order": "antiferromagnetic"}, "notes_on_the_results": {"notes": ["Every transition is moved up by 1.26 eV, which makes the least direct gap 2.16 eV, as in HSE06. That is also its band gap, to within 0.02 eV.", "The transition across r²SCAN's least direct gap is weak: its Kane energy 2|p|²/m is 0.09 eV, as a mean over polarisations. The first transition at that point whose mean Kane energy is 1 eV or more lies 2.16 eV higher.", "The polarisations' onsets lie close together: their spread, from where one reaches 1 per μm to where all do, is 0.08 eV.", "Up to 9 eV, the mean ε₂, smoothed, has peaks of 8.9 at 3.3 eV and 9.4 at 4.0 eV.", "The mean index rises by 0.5254 from 656 to 486 nm, for an Abbe number of 4.6, which doesn't count, since the crystal absorbs at or near those wavelengths.", "Sunlight (AM1.5G) offers 11.7 mA/cm² above the band gap of 2.14 eV, of which a film 500 nm thick on a mirror, with no reflection at its front, absorbs 11.3. With only the radiative loss of a perfect absorber with that gap, a film's efficiency would be 19.1%. That is as uncertain as the absorption near the edge.", "The shift exceeds the gap that it corrects, so the strength of the absorption near the edge is uncertain. Where that absorption is strong, the index is uncertain too, even at long wavelengths. In a magnet one shift for all transitions is crude, and those within an ion's own shell, which colour many such crystals, are missing.", "The remaining notes are on the crystal's structure and ground state.", "Without a U, the gap in r²SCAN of a compound with moments on an open d shell can be several times too narrow."]}, "run_times": {"this_property": ["HSE06 single point with band energies (44 atoms, 16 k-points, bands at 7 k-points, spin-polarised): 1.8 min on 32 vCPUs (AMD EPYC).", "r²SCAN single point with independent-particle optics, 2 runs (44 atoms, 80 k-points, spin-polarised): 1.8 min (1 k-point for the optics, 176 empty bands) and 2.5 h (247 empty bands) on 16 vCPUs (AMD EPYC).", "Together these used 42 vCPU-hours."]}}